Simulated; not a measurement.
{"formula": "Sr3TeS2", "space_group": "Immm", "property": "point defect", "of": {"defect": "interstitial H"}, "method": {"name": "HSE06 supercell at one k-point, with the atoms held where r²SCAN+rVV10 left them after a search in PBEsol, and corrected for its size", "program": "VASP 6.6.1, with our DFT code for the band gap and the permittivities, and pydefect 0.10.1 for the correction", "known_error": "Hydrogen's levels were 0.09 eV from measured ones on average in eight semiconductors."}, "notes": ["Charges from +1 to −1 were calculated, in a supercell of 48 atoms whose images lie 10.8 Å apart. There, at one mean-value k-point, away from Γ, VASP relaxed eleven defect structures with PBEsol, and then, with r²SCAN+rVV10, the best at each charge that the defect held. A relaxation stops, often at its first step in the second functional, once it is predicted to gain under 4 meV more in the first or 8 meV in the second, and that gain is counted. One that runs out of steps may have up to 50 meV left. The size correction (after Kumagai and Oba) uses a static permittivity of 10.6 to 14.2 by axis.", "Only its likeliest places were calculated, so a lower one may have been missed. Only the nearest neighbours are listed, so longer bonds may be left out.", "The remaining notes are on the crystal's structure and ground state.", "The gap in r²SCAN+rVV10 is typically 20 to 30% too narrow, by our tests.", "With spin–orbit coupling a gap in r²SCAN+rVV10 is usually too narrow, so it needn't be nearer the real one than the gap without."], "caution": "Some of these results are doubtful; see the notes after them.", "structure": {"cell": {"a": 4.384, "b": 6.296, "c": 13.246}, "sites": [["Sr", "2a", 0, 0, 0], ["Sr", "4i", 0, 0, 0.3176], ["Te", "2d", 0.5, 0, 0.5], ["S", "4j", 0.5, 0, 0.165]], "relaxed_in": "r²SCAN+rVV10", "starting_structure": "a calculated one from the Alexandria database"}, "values": {"host_band_gap_eV": 2.65, "stable_charges": [1, -1], "transition_levels": [{"charges": "+1/-1", "above_valence_band_eV": 1.5, "below_conduction_band_eV": 1.15}]}, "ground_state": {"method": "r²SCAN+rVV10", "program": "our DFT code", "energy_above_hull_meV_per_atom": 55, "magnetic_order": "none"}, "notes_on_the_results": {"notes": ["VASP then ran HSE06 on four of the defect's structures and on the perfect cell, with the atoms held. Those are the states that were stable in r²SCAN or might become so, and the hybrid hasn't tested any other charge. The valence-band top is the perfect cell's highest level, moved by r²SCAN's step from its k-point to the true top, and the gap of 2.6 eV is HSE06's by our DFT code. These values leave out spin–orbit coupling, which narrows the ground state's gap by 0.10 eV.", "As the Fermi level rises through the gap, the defect's charge goes from +1 to −1. (+1/−1) lies 1.50 eV above the valence-band top and 1.15 eV below the conduction-band bottom. It takes more than one electron at once (negative U), and there the charge 0 lies 0.67 eV higher.", "Counting from the valence-band top, the study from r²SCAN+rVV10's energies, in the same gap, has (+1/−1) at 1.39 eV.", "At a charge of +1, it has 1 S at 1.37 Å. At a charge of −1, it has 4 Sr at 2.38 to 2.47 Å.", "HSE06 often makes so wide a gap too narrow, by a few tenths of an eV or, in the widest, by over 2 eV, so levels may lie further from one edge or both than is given, and one just inside the true gap may be missed."]}, "run_times": {"this_property": ["Our DFT code, r²SCAN single point, 2 runs (6 atoms): 6 s (48 k-points) and 10 s (192 k-points) on 4 vCPUs (AMD EPYC).", "Our DFT code, r²SCAN single point with band energies, 3 runs (6 atoms): from 8 s (48 k-points, bands at 24 k-points) to 13 s (48 k-points, bands at 78 k-points) on 4 vCPUs, summing to 31 s.", "Our DFT code, HSE06 single point with band energies (6 atoms, 48 k-points, bands at 2 k-points): 45 s on 16 vCPUs (Intel Xeon).", "Our DFT code, r²SCAN DFPT Γ-point phonons, permittivity and Born charges with their ground state (6 atoms, 72 k-points, further k-points of its own for the field's response): 37 s on 16 vCPUs (Intel Xeon).", "pydefect, finite-size charge corrections, 19 runs: 2 to 4 s each on 4 vCPUs, summing to 47 s.", "Its runs, timed or not, include those on the perfect crystal, and the semilocal search for the defect's structures."]}}